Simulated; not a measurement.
{"formula": "Ca2ZrF8", "space_group": "I-42m", "property": "orbital make-up of the electronic states", "method": {"name": "r²SCAN, with Löwdin's projections of the states", "program": "our DFT code", "known_error": "In our tests on 61 crystals, our DFT code and VASP agreed within 0.05 eV on a centre and 1 point on a share nine times in ten, but another choice of orbitals often changes a share by 10 to 60% of itself, and typically moves a centre by 0.1 eV, or by 0.3 for an early metal's d and 0.7 for a metal's p."}, "notes": ["Our DFT code projects the states on free atoms' orbitals, made orthogonal by Löwdin's method, and our own script averages over energy, so counts and shares are approximate.", "A shell's centre is the mean energy of the middle 80% of its filled states, over all its element's atoms, and its marks are the means around their 10% and 90% points. Its count includes its share of the bonds, so a formally empty shell has one too.", "What a shell has below the lowest energy that is counted, as in the 2s bands of N, O and F, is left out, so its count can be short.", "Energies are from the valence-band top, and states are counted down to −12 eV. A shell may have gaps between its marks, so its centre is a mean and needn't be a level. Weight in a distant band can pull a mark far out, and the centre too.", "The shares of the highest filled and the lowest empty state are means over any states that are degenerate with them. Those within 0.3 eV can differ, since a flatter band nearby can outweigh that state.", "The rest of the states lies in shells that aren't named, such as most elements' outer s, or in no orbital, as between the atoms. Most metals' empty p shells aren't projected on, so their neighbours' counts and shares take in part of that weight.", "The empty d shell of Ca is projected on for the shares, and not for the counts.", "The d shell of Ca is wide enough to take in part of the neighbours' states, so its weight in the filled states can be too high.", "The remaining notes are on the crystal's structure and ground state.", "The gap of a halide in r²SCAN is typically 25 to 35% too narrow, by our tests."], "structure": {"cell": {"a": 5.2, "c": 11.217}, "sites": [["Ca", "4e", 0, 0, 0.3274], ["Zr", "2a", 0, 0, 0], ["F", "8i", 0.1792, 0.1792, 0.1633], ["F", "8i", 0.2393, 0.2393, 0.4442]], "relaxed_in": "r²SCAN", "starting_structure": "a calculated one, made by putting other elements into a structure from the Materials Project or the Crystallography Open Database and relaxing it with the learned potential PET-OMat"}, "values": {"filled_shells": {"Zr 4d": {"electrons_per_atom": 1.4, "centre_eV": -2.61, "lower_mark_eV": -3.1, "upper_mark_eV": -1.8}, "F 2p": {"electrons_per_atom": 5.7, "centre_eV": -1.3, "lower_mark_eV": -2.7, "upper_mark_eV": -0.2}}, "shares_within_0.3_eV_of_the_valence_band_top_percent": {"F 2p": 99, "Ca 3d": 1}, "shares_within_0.3_eV_of_the_conduction_band_bottom_percent": {"Zr 4d": 81, "F 2p": 13, "Ca 3d": 3, "the rest": 3}, "shares_of_the_highest_filled_state_percent": {"F 2p": 100}, "shares_of_the_lowest_empty_state_percent": {"Zr 4d": 78, "F 2p": 10, "Ca 3d": 9, "the rest": 3}}, "ground_state": {"method": "r²SCAN", "program": "our DFT code", "energy_above_hull_meV_per_atom": 35, "magnetic_order": "none"}, "run_times": {"this_property": ["Our DFT code, r²SCAN single point with density of states, 2 runs (11 atoms, 6×6×6 k-mesh, 12×12×12 k-mesh for the density of states): 14 to 16 s each on 16 vCPUs (AMD EPYC).", "Of these, the runs added for the analysis of the shells (methods run: r²SCAN) used 3.7 vCPU-minutes.", "Of these, the runs added for the analysis of the band edges (methods run: r²SCAN) used 4.3 vCPU-minutes.", "A calculation may also rest on runs that weren't added for it."]}}